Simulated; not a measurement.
{"formula": "C2H6Cl4STe", "space_group": "P2_1/c", "property": "Bader charges", "method": {"name": "r²SCAN+rVV10, with Bader's analysis of the density", "program": "our DFT code", "known_error": "In our tests on over 100 crystals, our DFT code's and VASP's mean charges of an element differed by 0.01 e in the median, and by about 0.3 e at most, in perchlorates, where our DFT code's match a calculation with all the electrons."}, "notes": ["Sites are numbered by element in the order of the structure's list, and are given only where an element's atoms differ by 0.05 e or more.", "A Bader charge is not an oxidation state: in a salt it's usually smaller, and in an alloy it also counts how the atoms share the space.", "Our own script averages the atoms' charges, and gives any maximum of the density on a bond between two like atoms of a non-metal or metalloid to those atoms.", "The values leave out spin–orbit coupling.", "The remaining notes are on the crystal's structure and ground state.", "In a crystal of molecules, the gap in r²SCAN+rVV10 was typically 35 to 45% narrower than by G₀W₀ in our tests.", "With spin–orbit coupling a gap in r²SCAN+rVV10 is usually too narrow, so it needn't be nearer the real one than the gap without."], "structure": {"cell": {"a": 7.213, "b": 12.94, "c": 10.796, "beta": 115.56}, "sites": [["C", "4e", 0.1175, 0.1825, 0.0275], ["C", "4e", 0.1646, 0.1408, 0.2916], ["H", "4e", 0.0242, 0.7226, 0.4893], ["H", "4e", 0.0131, 0.1729, 0.2683], ["H", "4e", 0.1061, 0.1506, 0.931], ["H", "4e", 0.2048, 0.0832, 0.3727], ["H", "4e", 0.2485, 0.2345, 0.0727], ["H", "4e", 0.2803, 0.2014, 0.3206], ["Te", "4e", 0.459, 0.5014, 0.2961], ["S", "4e", 0.1445, 0.0752, 0.1395], ["Cl", "4e", 0.1163, 0.0801, 0.7027], ["Cl", "4e", 0.3308, 0.6341, 0.1279], ["Cl", "4e", 0.3904, 0.6357, 0.4781], ["Cl", "4e", 0.44, 0.6121, 0.8387]], "relaxed_in": "r²SCAN+rVV10", "starting_structure": "a measured one from the Crystallography Open Database"}, "values": {"mean_charges_e": {"C": -0.16, "H": 0.09, "Te": 1.76, "S": 0.06, "Cl": -0.51}, "charges_of_unlike_sites_e": {"Cl1": -0.52, "Cl2": -0.47, "Cl3": -0.58, "Cl4": -0.48}, "mean_basin_volumes_Å3": {"C": 10.8, "H": 6.3, "Te": 18.4, "S": 21.0, "Cl": 31.8}}, "ground_state": {"method": "r²SCAN+rVV10", "program": "our DFT code", "energy_above_hull_meV_per_atom": 0, "magnetic_order": "none"}, "run_times": {"this_property": ["Our DFT code, r²SCAN+rVV10 single point with Bader charges (56 atoms, 40 k-points): 41 s on 16 vCPUs (Intel Xeon)."]}}